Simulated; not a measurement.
{"material": "amorphous Zn₅₆Ga₂₄In₁₀Sn₁₀ oxide", "family": "amorphous oxide semiconductors", "design": {"base": "Zn", "second": "In", "second_percent": 10, "third": "Ga", "third_percent": 24, "fourth": "Sn", "fourth_percent": 10}, "nominal_atomic_percent": {"Ga": 10.57, "In": 4.41, "O": 55.95, "Sn": 4.41, "Zn": 24.67}, "method": "The learned potential PET-MAD-S 1.6 cooled 6 melts of about 101 atoms (starting temperature 2900 to 3300 K) at 63 to 73 K/ps, with its pressure corrected to DFT's, to 45% of their starting temperature, and then to 300 K in a few ps. r²SCAN+rVV10 then relaxed each glass's atoms and volume at 0 K. Springs kept the hot anions from pairing. So fast a quench leaves more disorder than a real glass has, and the composition may really crystallise or unmix. VASP then calculated the cells in r²SCAN+rVV10 at one k-point, without spin. A cell counts as relaxed if no force is over 0.15 eV/Å. A learned potential proposes how the ions follow a strain or a field, and directions in which it slides are pinned. That can leave one cell's modulus a fifth too high. The moduli are Voigt's averages, an upper bound. Neighbours are counted within 1.32 times the cation's usual distance to its three nearest anions, and their means are over the cations. The mean bond length averages each kind of bond's median. The formation energy is from the elements' crystals and molecules, whose runs had their own cutoff and k-meshes, with no correction. The electrons' responses are plain r²SCAN's. ε∞ is from our DFT code, by perturbation theory on a 3×3×3 mesh, with the cells as VASP had relaxed them. The ions' part of κ is VASP's, with Born charges from a finite field at one k-point. The spectrum is VASP's, of independent electrons on a 3×3×3 mesh, with the empty bands raised by HSE06's shift. Tauc's line is fitted where α is 30,000 to 200,000 per cm, and no gap is given where it ends well below the cells' lowest transitions. The index is at 633 nm, from our DFT code's ε∞, with that spectrum's dispersion.", "check_against_measurements": {"summary": "Against measurements on dense films and bulk glasses of oxides and oxynitrides, this method's mean error, and its root-mean-square error in a change, were: density 1% low and 5% (45 cases); Young's modulus 18% low and 21% (29 cases); index 1% high and 3% (34 cases); dielectric constant κ 3% low and 37% (76 cases); Tauc gap 13% low and 23% (31 cases, and 1 with no value). Over amorphous materials of all sorts, they were 1% high and 2% for 50 bond lengths, and 1% high and 13% for 53 coordination numbers. No formation energy or thermal conductivity was compared. Those cases had ε∞ from VASP's finite field at one k-point, so the index and κ with our DFT code's ε∞ haven't been compared with measurements.", "properties": {"density": {"bar": "met", "least_change_taken_as_resolved": "12%"}, "Young's modulus": {"bar": "missed, with an error in a change of 21% (23% among films), against a bar of 11% and 64% for predicting no change", "least_change_taken_as_resolved": "26%"}, "refractive index": {"bar": "missed, with an error in a change of 4.1% among films, against a bar of 3.5% and 19% for predicting no change", "least_change_taken_as_resolved": "7%"}, "dielectric constant κ": {"bar": "missed, with an error in a change of 37% (45% among films), against a bar of 15% and 90% for predicting no change", "least_change_taken_as_resolved": "57%"}, "mean bond length": {"bar": "missed, with an error in a change of 2.7% among films, against a bar of 2% and 22% for predicting no change", "least_change_taken_as_resolved": "4%"}, "mean coordination number": {"bar": "missed, with an error in a change of 13% (15% among films), against a bar of 10% and 69% for predicting no change", "least_change_taken_as_resolved": "17%"}}}, "density_g_per_cm3": {"mean": 5.916, "standard_error": 0.054, "cells": 6}, "youngs_modulus_gpa": {"mean": 110.122, "standard_error": 6.43, "cells": 6}, "refractive_index": {"mean": 2.09, "standard_error": 0.004, "cells": 4}, "static_dielectric_constant": {"mean": 14.321, "standard_error": 0.517, "cells": 4}, "mean_coordination": {"mean": 4.677, "standard_error": 0.06, "cells": 6}, "mean_bond_length_angstrom": {"mean": 2.003, "standard_error": 0.006, "cells": 6}, "formation_energy_ev_per_atom": {"mean": -1.73, "standard_error": 0.006, "cells": 6}, "reuss_lower_bound_on_youngs_modulus_gpa": 102.549, "neighbours": {"Ga": {"O": {"number": 4.54, "median_distance_angstrom": 1.896}}, "In": {"O": {"number": 5.481, "median_distance_angstrom": 2.157}}, "O": {"Ga": {"number": 0.846, "median_distance_angstrom": 1.896}, "In": {"number": 0.438, "median_distance_angstrom": 2.157}, "Sn": {"number": 0.459, "median_distance_angstrom": 2.067}, "Zn": {"number": 1.938, "median_distance_angstrom": 1.999}}, "Sn": {"O": {"number": 5.741, "median_distance_angstrom": 2.067}}, "Zn": {"O": {"number": 4.396, "median_distance_angstrom": 1.999}}}, "notes_on_the_results": {"remarks": ["HSE06's highest filled and lowest empty levels at Γ, which may be a defect's, lie 2.34, 2.59, 2.28, 2.70 eV apart in the cells. It puts the six levels on each side of the gap 1.24 eV further apart, on average, than r²SCAN does.", "No Tauc gap is given, since the fitted line ends below the cells' lowest transitions.", "The cells' own indices are 2.086, 2.100, 2.092, 2.083, and those cells' mean density is 5.849 g/cm³."]}, "run_times": ["r²SCAN response to a field in our DFT code, 4 runs (98 to 102 atoms): 27 to 31 s each on one H100."]}